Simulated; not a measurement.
{"formula": "RuPS", "space_group": "P2_1/c", "property": "point defect", "of": {"defect": "Se on S's site"}, "method": {"name": "r²SCAN supercell at one k-point, searched from several starting structures in PBEsol, corrected for its size, and set against HSE06's band edges", "program": "VASP 6.6.1, with our DFT code for the band edges and the permittivity, and pydefect 0.10.1 for the correction"}, "notes": ["Charges from +2 to −2 were calculated, in a supercell of 72 atoms whose images lie 11.0 Å apart. There, at one mean-value k-point, away from Γ, VASP relaxed 15 defect structures with PBEsol, and then, with r²SCAN, the best at each charge that the defect held. A relaxation stops, often at its first step in the second functional, once it is predicted to gain under 4 meV more in the first or 8 meV in the second, and that gain is counted. One that runs out of steps may have up to 50 meV left. The size correction (after Kumagai and Oba) uses a static permittivity of 22 to 25 by axis."], "caution": "Some of these results are doubtful; see the notes after them.", "values": {"host_band_gap_eV": 1.24, "stable_charges": [0], "transition_levels": [], "formation_energy_with_fermi_level_at_valence_band_top_eV": {"0": 0.63, "-1": 2.16, "-2": 3.62}, "formation_energy_with_fermi_level_in_mid_gap_eV": 0.63, "growth_for_these_energies": {"favours_the_defect": "most", "chemical_potentials_from_elements_at_0_K_eV": {"Se": -0.37, "S": -0.37}, "in_equilibrium_with": ["the phases into which the crystal would decompose, in its place", "solid RuP₂ from the Materials Project", "solid RuS₂ from the Materials Project", "solid RuPSe from our own calculations"]}}, "structure": {"cell": {"a": 5.747, "b": 5.772, "c": 5.812, "beta": 110.7}, "sites": [["Ru", "4e", 0.226, 0.0023, 0.2073], ["P", "4e", 0.3489, 0.1216, 0.6278], ["S", "4e", 0.1646, 0.6211, 0.309]], "relaxed_in": "r²SCAN", "starting_structure": "a calculated one from the Materials Project"}, "ground_state": {"method": "r²SCAN", "program": "our DFT code", "energy_above_hull_meV_per_atom": 92, "magnetic_order": "none"}, "notes_on_the_results": {"notes": ["Aligned by the mean electrostatic potential, HSE06's valence-band top lies 0.44 eV below r²SCAN's, and its conduction-band bottom 0.10 eV above r²SCAN's, whose gap is 0.69 eV with the supercell's settings. Unless it is said below, a deep level stays put while those edges move, so its depth changes by that edge's shift.", "The defect is neutral at every Fermi level, with no level in the gap. No negative state was found to be stable in the gap (though the crossing (0/−1) lies only 0.29 eV inside the conduction band).", "At a charge of 0, it has 1 P at 2.31 Å and 3 Ru at 2.39 Å, where S had 1 P at 2.23 Å and 3 Ru at 2.33 Å.", "These energies put the crystal 12 meV per atom above its competing phases of other formulas, which is within the functional's error, so it is taken as level with them, which narrows the chemical potentials' range or fixes them.", "At a charge of −1, where it isn't stable, the last carriers may be the band's own, which only so small a cell holds near the defect. An electron that might trap itself beside it wasn't sought. Only the nearest neighbours are listed, so longer bonds may be left out.", "The remaining notes are on the crystal's structure and ground state.", "The crystal lies 92 meV per atom above another structure of this formula, one from our own calculations in space group P2_1/c too but with its atoms arranged differently.", "At its size, the gap in r²SCAN is typically 20 to 40% too narrow, by our tests, and can be under half the real one."], "on_the_method": {"known_error": "This sort of defect wasn't checked systematically, but donors' levels deeper than 0.1 eV were 0.4 eV from measured ones on average, and anion vacancies' 0.6 eV; formation energies were 0.5 eV off for Schottky and Frenkel pairs, nearly all in halides, and a like calculation of neutral oxygen vacancies was 0.8 eV off."}}, "run_times": {"this_property": ["Our DFT code, r²SCAN single point (12 atoms, 48 k-points): 8 s on 4 vCPUs (AMD EPYC).", "Our DFT code, HSE06 single point with band energies (12 atoms, 90 k-points, bands at 5 k-points): 2.1 min on 16 vCPUs (AMD EPYC).", "Our DFT code, r²SCAN single point with band energies (12 atoms, 96 k-points, bands at 4 k-points): 9 s on 4 vCPUs (AMD EPYC).", "Our DFT code, r²SCAN DFPT Γ-point phonons, permittivity and Born charges with their ground state (12 atoms, 150 k-points, further k-points of its own for the field's response): 54 s on 16 vCPUs (AMD EPYC).", "pydefect, finite-size charge corrections, 14 runs: 2 to 3 s each on 4 vCPUs (Intel Xeon), summing to 29 s.", "Its runs, timed or not, include those on the perfect crystal, and any on an element, but not those behind its hull of competing phases."]}}